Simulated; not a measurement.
{"formula": "ZnTiO3", "space_group": "R3c", "property": "point defect", "of": {"defect": "Al on Zn's site"}, "method": {"name": "r²SCAN supercell at one k-point, searched from several starting structures in PBEsol, relaxed in VASP, given its energies by single points in our DFT code, corrected for its size, and set against HSE06's band edges", "program": "VASP 6.6.1 for the supercells' structures, with our DFT code for their energies, our DFT code for the band edges and the permittivity, and pydefect 0.10.1 for the correction", "known_error": "Twenty donors' levels were 0.15 eV from measured ones on average, but the seven deeper than 0.1 eV were 0.4 off and the worst 1.4; formation energies were 0.5 eV off for Schottky and Frenkel pairs, nearly all in halides, and a like calculation of neutral oxygen vacancies was 0.8 eV off. All those tests but the oxygen vacancies' had VASP's energies for the supercells, and not our DFT code's. The cells weren't relaxed again in our DFT code, which would usually change the energies only slightly. A capture's relaxation and emission peak are more sensitive to that."}, "notes": ["Charges from +1 to −1 were calculated, in a supercell of 80 atoms whose images lie 10.2 Å apart. There, at one mean-value k-point, away from Γ, VASP relaxed eight defect structures with PBEsol, and then, with r²SCAN, the best at each charge that the defect held. A relaxation stops, often at its first step in the second functional, once it is predicted to gain under 4 meV more in the first or 8 meV in the second, and that gain is counted. One that runs out of steps may have up to 50 meV left. The size correction (after Kumagai and Oba) uses a static permittivity of 28 to 37 by axis.", "Only the nearest neighbours are listed, so longer bonds may be left out. In such a compound of Ti, HSE06's gap may be too wide as well as too narrow, and the levels' depths err with it. The edges' error also passes into the formation energies of charged states, and of those with a shallow or localised carrier.", "The remaining notes are on the crystal's structure and ground state.", "A real form can lie above another if it is made at high pressure or temperature. DFT can also misrank two forms, as r²SCAN puts rutile above anatase, and hcp Co above bcc.", "In a wide-gap oxide of Ti, V, Nb, Ta, Mo or W, the gap in r²SCAN is typically 0 to 15% below the measured edge of absorption, by our tests."], "caution": "Some of these results are doubtful; see the notes after them.", "values": {"host_band_gap_eV": 4.57, "stable_charges": [1, 0], "further_charges_may_be_stable": true, "transition_levels": [{"charges": "+1/0", "above_valence_band_eV": 3.83, "below_conduction_band_eV": 0.74, "kind": "electron localised at the defect"}], "formation_energy_with_fermi_level_at_valence_band_top_eV": {"+1": -2.86, "0": 0.97}, "formation_energy_with_fermi_level_in_mid_gap_eV": -0.57, "growth_for_these_energies": {"favours_the_defect": "most", "chemical_potentials_from_elements_at_0_K_eV": {"Al": -3.59, "Zn": 0.0}, "in_equilibrium_with": ["the phases into which the crystal would decompose, in its place", "elemental Zn", "solid Zn₂Ti₃O₈ from the Materials Project", "solid ZnAl₂O₄ from the Materials Project"]}, "unpaired_electrons": {"+1": 0, "0": 1}, "capture_of_a_carrier": {"charge_before": 0, "captures": "hole", "zero_phonon_line_eV": 3.83, "relaxation_energy_eV": 0.73, "mean_phonon_energy_meV": 79, "huang_rhys_factor": 9.3, "classical_barrier_to_nonradiative_capture_eV": 3.26, "emission_peak_if_radiative_eV": 3.09, "emission_width_at_300_K_eV": 0.6}}, "structure": {"cell": {"a": 5.083, "c": 13.752}, "sites": [["Zn", "6a", 0, 0, 0], ["Ti", "6a", 0, 0, 0.2204], ["O", "18b", 0.0429, 0.3434, 0.2829]], "relaxed_in": "r²SCAN", "starting_structure": "a calculated one from the Materials Project"}, "ground_state": {"method": "r²SCAN", "program": "our DFT code", "energy_above_hull_meV_per_atom": 35, "magnetic_order": "none"}, "notes_on_the_results": {"notes": ["Aligned by the mean electrostatic potential, HSE06's valence-band top lies 0.78 eV below r²SCAN's, and its conduction-band bottom 0.54 eV above r²SCAN's, whose gap is 3.25 eV with the supercell's settings. Unless it is said below, a deep level stays put while those edges move, so its depth changes by that edge's shift.", "The formation energies and levels are from single points in our DFT code with r²SCAN, at the same k-point, on the structures that VASP relaxed: the perfect cell's and the defect's at a charge of +1, and also as the trapped electron distorts it. The elements' energies are our DFT code's too, as the chemical potentials are. The structures, the spins, the orbitals that decide which states count and the relaxation that follows a capture are VASP's. So are r²SCAN's own gap and band edges above, and the energy by which the perfect crystal traps a carrier, which therefore compares only roughly with the energies here.", "At the level (+1/0) the electron is localised on a single Ti (one with 6 O neighbours). Its energy is taken from the orbital that it fills, in the distorted cell with that orbital empty, since r²SCAN would spread it out, and moves with the conduction-band bottom from r²SCAN to HSE06. It isn't known whether the defect can turn negative, since no starting structure put a second electron into the first one's distortion.", "At a charge of +1, it has 6 O at 1.90 to 1.98 Å, where Zn had 6 O at 2.01 to 2.24 Å. At a charge of 0 the defect has the localised electron. 79% of its orbital is on one Ti. The Ti's 6 bonds to O, of 1.89 to 2.09 Å, change by between −0.01 and +0.15 Å.", "These energies put the crystal 35 meV per atom above its competing phases of other formulas, so it is taken as level with them, which narrows the chemical potentials' range or fixes them.", "At a charge of 0 the defect can capture a hole from the valence-band top, which frees 3.83 eV. The atoms then move, by 1.2 amu^½ Å in mass-weighted distance, and give 0.73 eV to phonons, so the emission peaks at 3.09 eV. Of that relaxation, 0.28 eV is the correction for the cell's size, mostly for the ions' polarisation beyond it. The motion and its forces are only those within the cell. By the forces that set off that motion, the phonons' mean energy is 79 meV, and so the Huang–Rhys factor is 9.3. That makes the band 0.57 eV wide at half its height in the cold, and 0.60 eV at 300 K. The two states' parabolas cross 3.3 eV up, which is the classical barrier to capture without light. Any error in HSE06's gap passes into these energies. Stiff modes rule the phonons' mean energy, so the Huang–Rhys factor is a lower bound. In our tests in GaN, this method's emission peaks were 0.15 to 0.9 eV too low.", "At a charge of −1 the extra electrons spread widely from each of the search's usual starting structures that settled in PBEsol, whose conduction band lies too low. A DX centre isn't ruled out.", "By this method an electron also traps itself in the perfect crystal, by 0.46 eV, so no more than the rest of its depth binds it to the defect.", "O₂ is taken as no richer than at 1000 K and 1 bar, and all else is at 0 K. With the Fermi level less than 2.86 eV above the valence-band top its energy is below zero, so it would form until it had pushed the Fermi level back.", "The remaining notes are on the crystal's structure and ground state.", "Another structure of this formula, one from the Materials Project in space group R-3, lies 26 meV per atom below the crystal."]}, "run_times": {"this_property": ["Our DFT code, r²SCAN single point, 4 runs: from 6 s (10 atoms, 108 k-points) to 29 s (80 atoms, 1 k-point, charged cell) on 4 vCPUs (Intel Xeon), summing to 86 s.", "Our DFT code, HSE06 single point with band energies (10 atoms, 4×4×4 k-mesh, bands at 2 k-points): 19 s on 16 vCPUs (AMD EPYC).", "Our DFT code, r²SCAN single point with band energies, 2 runs (10 atoms, 6×6×6 k-mesh): 6 s (bands at 18 k-points) and 11 s (bands at 4 k-points) on 4 vCPUs (AMD EPYC).", "Our DFT code, r²SCAN DFPT Γ-point phonons, permittivity and Born charges with their ground state (10 atoms, 108 k-points, further k-points of its own for the field's response): 24 s on 4 vCPUs (AMD EPYC 9R45).", "pydefect, finite-size charge corrections, 15 runs: 2 to 3 s each on 4 vCPUs (AMD EPYC), summing to 35 s.", "Its runs, timed or not, include those on the perfect crystal, and any on an element, but not those behind its hull of competing phases."]}}